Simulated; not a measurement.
{"material": "amorphous Al₆₅Ti₁₉Hf₁₆ oxide", "nominal_atomic_percent": {"Al": 24.3, "Hf": 5.98, "O": 62.62, "Ti": 7.1}, "how_its_cells_were_made": "The learned potential PET-MAD-S 1.6 cooled 6 melts of about 99 atoms (starting temperature 2700 to 3400 K) at 60 to 74 K/ps, with its pressure corrected to DFT's, to 45% of their starting temperature, and then to 300 K in a few ps. VASP, in r²SCAN+rVV10 without spin, then relaxed each glass's atoms and volume at 0 K. Springs kept the hot anions from pairing. So fast a quench leaves more disorder than a real glass has, and the composition may really crystallise or unmix.", "cell": "Number 4 of 6. One cell's values scatter about the glass's.", "atoms_in_the_cell": {"Al": 24, "Hf": 6, "O": 62, "Ti": 7}, "structure": {"method": "A learned potential's quench, last relaxed in r²SCAN+rVV10 by our DFT code.", "cubic_cell_side_angstrom": 10.365, "positions_angstrom": {"Al": [[2.84, 9.17, 1.67], [7.34, 7.02, 4.83], [8.21, 3.0, 5.56], [3.87, 4.64, 2.82], [6.65, 7.13, 9.91], [5.99, 1.43, 4.36], [0.56, 6.17, 8.69], [2.56, 8.91, 4.54], [5.85, 3.2, 1.62], [7.51, 2.46, 9.9], [4.56, 7.37, 3.94], [9.62, 5.44, 3.21], [10.22, 7.92, 1.09], [1.96, 6.56, 2.02], [8.99, 5.09, 0.29], [6.69, 6.41, 2.21], [8.97, 2.88, 2.36], [3.68, 7.15, 9.68], [5.2, 8.74, 6.73], [8.23, 9.69, 9.09], [0.06, 6.88, 5.57], [4.36, 4.68, 0.08], [9.58, 3.34, 7.95], [8.85, 10.36, 1.16]], "Hf": [[1.68, 3.78, 4.59], [3.46, 1.54, 2.67], [2.11, 8.16, 7.32], [0.45, 0.73, 7.04], [4.84, 4.33, 5.72], [2.2, 3.34, 7.79]], "O": [[2.22, 10.0, 6.06], [7.57, 2.85, 1.34], [7.66, 6.6, 8.52], [4.16, 8.44, 5.26], [8.96, 7.78, 5.1], [9.05, 3.18, 4.05], [0.55, 4.55, 8.06], [3.87, 3.31, 1.52], [6.69, 1.98, 8.35], [2.2, 6.74, 8.8], [2.72, 4.61, 6.19], [0.15, 6.75, 2.45], [8.98, 9.85, 7.45], [5.15, 6.14, 9.6], [5.56, 4.95, 2.04], [7.95, 5.9, 3.47], [4.78, 0.81, 9.94], [6.43, 2.97, 5.19], [4.28, 0.86, 4.57], [3.22, 5.96, 0.82], [0.14, 5.29, 4.78], [3.12, 7.77, 2.98], [1.59, 8.09, 1.02], [7.34, 0.44, 4.87], [1.49, 9.67, 8.46], [6.66, 8.93, 9.39], [10.15, 6.34, 10.22], [9.22, 8.94, 0.02], [8.49, 4.33, 6.76], [9.21, 2.05, 6.68], [1.51, 2.08, 3.36], [4.99, 0.08, 7.04], [2.13, 5.04, 2.99], [8.4, 0.89, 9.96], [5.9, 7.74, 1.14], [3.49, 3.77, 9.2], [6.83, 8.44, 6.11], [3.69, 3.32, 4.1], [9.67, 4.37, 1.77], [2.98, 1.37, 8.24], [1.62, 2.2, 6.06], [5.78, 3.38, 10.18], [7.14, 10.17, 1.62], [7.65, 6.11, 0.73], [9.91, 9.37, 2.36], [5.6, 4.33, 7.65], [6.43, 5.86, 5.85], [4.21, 2.64, 6.78], [4.38, 10.04, 2.13], [9.67, 1.35, 2.01], [4.09, 7.98, 7.86], [4.4, 5.68, 4.22], [3.72, 8.82, 10.35], [2.07, 9.99, 3.24], [8.63, 3.81, 9.42], [10.07, 0.04, 5.04], [1.57, 7.7, 5.3], [6.22, 7.57, 3.57], [5.57, 1.93, 2.75], [0.22, 7.17, 7.3], [2.36, 0.58, 0.9], [0.53, 2.14, 8.46]], "Ti": [[3.63, 0.93, 6.3], [8.32, 9.56, 5.72], [5.7, 9.57, 0.82], [0.32, 0.4, 3.33], [7.09, 5.3, 7.48], [5.0, 2.32, 8.65], [3.01, 0.14, 9.65]]}}, "density": {"method": "The volume that VASP's r²SCAN+rVV10 gave after the learned potential's quench.", "known_error": "It was 4% from the measured density (root mean square) in 45 oxide glasses and dense films.", "g_per_cm3": 4.54}, "thermal_conductivity": {"method": "Calculated by the harmonic theory of Allen and Feldman, in r²SCAN+rVV10 without spin, by our plane-wave PAW DFT code. That relaxed the cell's atoms again at its volume, to 0.003 eV/Å, and found its force constants by perturbation theory, at 500 eV and Γ. They were interpolated to 4×4×4 wavevectors, with the long-ranged forces of the Born charges. A mode's diffusivity sums its couplings to the others by the heat flux, and we gave that sum's delta function a Gaussian's standard deviation of 1.4 meV, which is four spacings of the lower half of the modes. The modes have Bose–Einstein statistics, and the structure is frozen at every temperature. Anharmonicity, the long free paths of sound waves, any electrons' heat and a film's interfaces are left out.", "known_error": "It usually reads low, and it failed its check on films. For about 55 bulk oxide glasses at room temperature, it gave a median 0.8 of the measured value, and 0.65 to 1.1 for eight in ten. About a quarter of those were measured as diffusivities, which we multiplied by our own heat capacities. For 19 oxide and nitride films the median was 0.8 too, but that range was 0.5 to 1.6, and it predicted the changes between one laboratory's films no better than assuming none. In–Zn and In–Ga–Zn oxides read 0.45 to 0.75, and no oxide of Hf or Zr could be checked. Other temperatures are nearly unchecked, and the cold values can be much lower still, as Si₃N₄'s was at 100 K.", "at_300_k_w_per_m_k": 1.11, "along_x_y_and_z_at_300_k_w_per_m_k": [1.08, 1.14, 1.13], "by_temperature_w_per_m_k": {"100 K": 0.42, "150 K": 0.664, "200 K": 0.859, "250 K": 1.01, "300 K": 1.11, "400 K": 1.26, "500 K": 1.34, "600 K": 1.39}}, "dielectric_response": {"method": "Perturbation theory in r²SCAN+rVV10 by our DFT code, on a shifted 2×2×2 mesh, with the ions' part from the harmonic modes at Γ. One soft mode can dominate that part in a cell.", "known_error": "These weren't themselves checked against measurements. In 356 oxide cells both constants were a median 2% above those of a method in VASP, whose static constant erred by about 25% against measured oxides. That one was 1.6 to 1.8 times too high for five of nine films with much La or Zr, and only 0.4 to 0.6 of the four highest measured constants, those of Nb₂O₅, SrTa₂O₆, LaLuO₃ and a bismuth borate.", "electronic_dielectric_constant": 3.51, "static_dielectric_constant": 11.8, "mean_born_charges_e": {"Al": 2.93, "Hf": 4.59, "O": -2.06, "Ti": 4.21}}, "run_times": ["r²SCAN+rVV10 relaxation, perturbation theory with a field and Allen–Feldman sums in our DFT code (99 atoms): 293 s on 16 vCPUs (AMD EPYC)."]}